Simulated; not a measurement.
{"formula": "Cs2RbCrO4", "space_group": "C2", "property": "electric field gradients and quadrupole couplings", "method": {"name": "r²SCAN+U (U = 1 eV on Cr)", "program": "dft", "known_error": "In our tests on 74 crystals, none a known magnet or with a U, 83 quadrupole couplings lay typically 10% from the measured ones, but small ones can be far off, and in four salts with nearly degenerate d orbitals Fe's Mössbauer splittings were mostly 1.6 to 3 times too large."}, "notes": ["The gradients are for atoms at rest. Vzz is the tensor's principal value of largest size. A coupling is the size of eQVzz/h, for the isotope's tabulated quadrupole moment Q (Stone, IAEA, INDC(NDS)-0833, 2021). A site's number counts its element's sites in the structure's order.", "The gradients are those of the magnetic state, whose order, uneven filling of the orbitals or slight distortion can give a site a gradient or an asymmetry that the structure's symmetry forbids. Where it makes a site's atoms differ, the largest is given. An NQR line leaves out the hyperfine field of that order, which would split it.", "The remaining notes are on the crystal's structure and ground state.", "r²SCAN+U can choose the wrong magnetic order, or give one to a crystal that really has none.", "With a U, an order of the d orbitals can distort a crystal far more than it really does."], "caution": "Some of these results are doubtful; see the notes after them.", "values": {"sites": {"Cs": {"Vzz_1e21_V_per_m2": 13.5, "asymmetry": 0.77, "isotope": "133Cs", "quadrupole_coupling_size_MHz": 1.12, "highest_NQR_line_MHz": 0.224}, "Rb": {"Vzz_1e21_V_per_m2": -3.99, "asymmetry": 0.05, "Vzz_axis": "towards a neighbouring O", "isotope": "87Rb", "quadrupole_coupling_size_MHz": 12.9, "highest_NQR_line_MHz": 6.45}, "Cr": {"Vzz_1e21_V_per_m2": 8.22, "asymmetry": 0.67, "isotope": "53Cr", "quadrupole_coupling_size_MHz": 29.8, "highest_NQR_line_MHz": 16.0}, "O1": {"Vzz_1e21_V_per_m2": -4.1, "asymmetry": 0.83, "isotope": "17O", "quadrupole_coupling_size_MHz": 2.54, "highest_NQR_line_MHz": 0.691}, "O2": {"Vzz_1e21_V_per_m2": -3.69, "asymmetry": 0.57, "isotope": "17O", "quadrupole_coupling_size_MHz": 2.28, "highest_NQR_line_MHz": 0.649}}}, "structure": {"cell": {"a": 10.681, "b": 6.707, "c": 6.357, "beta": 126.27}, "sites": [["Cs", "4c", 0.2413, 0, 0.2448], ["Rb", "2a", 0, 0.4898, 0], ["Cr", "2b", 0, 0.0533, 0.5], ["O", "4c", 0.0022, 0.2002, 0.7213], ["O", "4c", 0.167, 0.9178, 0.6564]], "relaxed_in": "r²SCAN+U (U = 1 eV on Cr)", "starting_structure": "a calculated one from the Open Quantum Materials Database"}, "ground_state": {"method": "r²SCAN+U", "program": "dft", "energy_above_hull_meV_per_atom": 38, "magnetic_order": "ferromagnetic", "kind_of_order_is_decided_in_this_method": false}, "notes_on_the_results": {"notes": ["Where the asymmetry is near 1, Vzz's sign and axis say little.", "The remaining notes are on the crystal's structure and ground state.", "The crystal's relaxation began in space group Imm2 with 8 atoms in the primitive cell, and didn't keep that symmetry.", "The magnetic order is undecided, since the lowest states are too close to rank with confidence.", "The gap depends on the order: in r²SCAN+U and on the same k-points, another state, with opposed spins and no net moment, has a gap that is 0.13 eV wider.", "The electrons with a U may settle in several states, and this is the lowest that a search found in this cell.", "In our tests on oxides of tetravalent or pentavalent Cr, so narrow a gap in r²SCAN with a U was typically a quarter of HSE06's. So it may be several times too narrow, though the only one that we could set against measurement was too wide."]}, "run_times": {"this_property": ["r²SCAN+U single point with electric field gradients (8 atoms, 6×6×6 k-mesh, spin-polarised): 35 s on 16 vCPUs (Intel Xeon)."]}}